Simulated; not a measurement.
{"material": "Pm-3m PrHg(111) on P2₁/c MoO₂(010)", "family": "joints between two conductors", "design": {"substrate": "MoO2", "film": "PrHg", "fit": 1}, "method": "One abrupt interface between two stoichiometric slabs in vacuum, at 0 K, with the film strained to the substrate. Indices are on the axes of each space group's standard setting. Each crystal was relaxed beforehand in r²SCAN+rVV10 in VASP. The learned potential PET-MAD ranked its faces and endings, and with D3 chose the arrangement, and but for magnetic metals and some other magnets set the film's thinning and inner displacements and each slab's far face, which DFT holds as they are. r²SCAN+rVV10 in our DFT code (PAW, 480 eV, dipole correction) relaxed up to 6 Å on each side of the interface, and the same atoms of each slab alone, for up to three pairs of endings. The values are those of the pair with the highest work of separation less the cost of its two cuts, which is the potential's less what the bare slabs gain in DFT.", "check_against_measurements": {"summary": "The works were compared with published values for 30 pairs. The 6 pairs of solid elements, whose values rest on estimated surface energies, were 0.27 J/m² off (root mean square), but the 24 of a metal on a carbide, nitride or boride, mostly measured as liquid drops and then raised by 28% (the median by which the solid metals' calculated surface energies exceed their liquids' measured surface tensions), were 1.3 J/m² too high on average, and their differences hardly beat predicting none (1.15 against 1.26 J/m²). The work functions of 41 faces, nearly all of elements, were 0.31 eV off, and 0.11 eV too low on average. Works between other compounds, and the distance, are unchecked. About a fifth of the library was added after this comparison: most of its magnets, ordered alloys and semimetals, every crystal of over 24 atoms, and those with Pr, Nd or a noble gas.", "properties": {"work of separation": {"bar": "missed, with an error in a change of 1.18 J/m², against a bar of 0.45 and 1.44 for predicting no change", "least_change_taken_as_resolved": "1.45 J/m²"}, "contact potential": {"bar": "missed, with an error in a change of 0.41 eV, against a bar of 0.30 and 0.82 for predicting no change", "least_change_taken_as_resolved": "0.45 eV"}}}, "warnings": ["MoO₂ is taken to have no magnetic order, and so has no spin here, whether or not r²SCAN would give it a moment.", "The 4f electrons of Pr are held in the core, as for a trivalent atom, by pslibrary's PAW files with an added f projector that was set by agreement with VASP.", "Nothing tests how far the two crystals would react in time, or whether this interface could be grown. Other faces, endings or oxygen contents can give very different values."], "substrate": {"formula": "MoO2", "space_group": "P2_1/c", "lattice_lengths_A": [5.534, 4.865, 5.636], "face": "(010)", "cells_in_the_ending": 1, "outer_planes_before_relaxing": "O₂, Mo₂ at 1.1 Å, O₂ at 2.1 Å, O₂ at 2.5 Å", "on_the_relaxed_bare_face": "each element's outermost atom lies at a depth of 0.0 Å for O and 1.3 Å for Mo", "bare_work_function_eV": 6.12}, "film": {"formula": "PrHg", "space_group": "Pm-3m", "lattice_lengths_A": [3.825, 3.825, 3.825], "face": "(111)", "cells_in_the_ending": 1, "outer_planes_before_relaxing": "Pr, Hg at 1.1 Å, Pr at 2.2 Å", "on_the_relaxed_bare_face": "each element's outermost atom lies at a depth of 0.0 Å for Pr and 0.7 Å for Hg", "note": "The lattice lengths are the unstrained crystal's, and the bare levels the strained film's.", "bare_work_function_eV": 2.68}, "fit": "1 cell of PrHg(111) on 1 of MoO₂(010), with [1-10] along [100], in 27.0 Å² and 42 atoms; the film is strained by +4.2% and +2.0% in the plane and −2.4% along its normal", "values": {"work_of_separation_J_per_m2": 2.97, "shortest_distance_across_A": 2.31, "contact_potential_eV": -3.44}, "standard_errors": {}, "definitions": {"work_of_separation_J_per_m2": "The energy to part the interface into two relaxed slabs, with the film still strained.", "shortest_distance_across_A": "The shortest distance between an atom of the substrate and one of the film.", "contact_potential_eV": "The film's work function less the substrate's, on the bare faces that join."}, "search": ["the learned potential PET-MAD, with D3's dispersion, relaxed 32 placings of 2 pairs of endings, and has a work of separation of 2.95 J/m² for this one", "MoO₂ ends, before relaxing and in one cell of its face, in O₂, Mo₂ at 1.1 Å, O₂ at 2.1 Å, O₂ at 2.5 Å", "PrHg ends, before relaxing and in one cell of its face, in Pr, Hg at 1.1 Å, Pr at 2.2 Å", "the potential has no spin, and was given La in place of Pr"], "other_endings": ["in the same DFT with PrHg ending in Hg, Pr at 1.1 Å, Hg at 2.2 Å, which ranks 1.00 J/m² behind: contact potential −2.60 eV and work of separation 1.98 J/m², with a bare work function of 3.52 eV for PrHg and Pr–O nearest across (its joined cell's furthest atom, of Pr, moved 0.27 Å)"], "bonding": "shortest distance across 2.31 Å (Pr–O, the film's atom first); contacts within 1.17 times their covalent radii and 0.7 Å of both atoms' shortest: Pr–O 26.0 per nm² at 2.31–2.64 Å, Hg–Mo 3.7 per nm² at 2.78 Å, Pr–Mo 7.4 per nm² at 2.78–2.88 Å", "structure": {"cell_A": [[5.534, 0.0, 0.0], [-2.699, 4.871, 0.0], [0.0, 0.0, 38.4]], "symbols": "O O Mo Mo O O O O Mo Mo O O O O Mo Mo O O O O Mo Mo O O O O Mo Mo O O Hg Pr Hg Pr Hg Pr Hg Pr Hg Pr Hg Pr", "substrate_atoms": 30, "positions_from_the_learned_potential_A": [[0.16, 0.01, 6.97], [-0.85, 2.7, 7.27], [4.91, 1.09, 8.32], [-1.97, 3.77, 8.42], [3.24, 1.94, 9.19], [1.83, 4.24, 9.25], [0.45, 1.83, 9.64], [-0.8, 4.43, 9.72], [2.06, 1.38, 10.74], [0.75, 3.48, 10.8], [3.64, 0.44, 11.68], [2.39, 3.04, 11.79], [0.96, 0.59, 12.1], [-0.49, 2.87, 12.18], [4.86, 1.04, 13.14], [-2.03, 3.83, 13.22], [3.3, 1.98, 14.13], [1.86, 4.26, 14.23], [0.43, 1.84, 14.56], [-0.81, 4.41, 14.68], [2.09, 1.41, 15.54], [0.78, 3.49, 15.63], [3.64, 0.46, 16.51], [2.42, 2.99, 16.77], [0.95, 0.7, 17.07], [-0.37, 2.95, 17.29], [4.71, 0.94, 18.01], [-1.82, 4.01, 18.33], [3.83, 2.13, 19.38], [2.08, 4.67, 19.63], [4.38, 1.27, 31.43], [-1.08, 4.48, 30.54], [1.68, 2.85, 29.56], [4.43, 1.22, 28.3], [-1.05, 4.46, 27.3], [1.71, 2.83, 26.13], [4.45, 1.21, 25.06], [-1.03, 4.42, 24.07], [1.65, 2.73, 22.79], [4.46, 1.2, 21.51], [-0.84, 4.57, 20.89], [1.43, 2.51, 18.97]], "relaxed_positions_A": [[0.16, 0.01, 6.97], [-0.85, 2.7, 7.27], [4.91, 1.09, 8.32], [-1.97, 3.77, 8.42], [3.24, 1.94, 9.19], [1.83, 4.24, 9.25], [0.45, 1.83, 9.64], [-0.8, 4.43, 9.72], [2.06, 1.38, 10.74], [0.75, 3.48, 10.8], [3.64, 0.44, 11.68], [2.39, 3.04, 11.79], [0.96, 0.59, 12.1], [-0.49, 2.87, 12.18], [4.86, 1.04, 13.14], [-2.03, 3.83, 13.22], [3.3, 1.98, 14.12], [1.85, 4.26, 14.22], [0.43, 1.84, 14.55], [-0.81, 4.41, 14.67], [2.07, 1.41, 15.56], [0.78, 3.48, 15.62], [3.65, 0.47, 16.51], [2.44, 3.02, 16.72], [0.94, 0.7, 17.05], [-0.36, 2.99, 17.26], [4.73, 0.95, 18.03], [-1.81, 4.06, 18.35], [3.84, 2.17, 19.35], [2.06, 4.63, 19.64], [4.56, 1.28, 31.29], [-0.9, 4.49, 30.41], [1.85, 2.86, 29.43], [4.6, 1.23, 28.16], [-0.87, 4.47, 27.16], [1.88, 2.84, 26.0], [4.63, 1.22, 24.92], [-0.84, 4.45, 23.96], [1.74, 2.75, 22.75], [4.55, 1.24, 21.47], [-0.78, 4.65, 20.87], [1.45, 2.54, 18.88]], "largest_force_eV_per_A": 0.087}, "run_times": ["structure search with the learned potential PET-MAD and D3 (42 atoms): 160 s on 16 vCPUs (Intel Xeon).", "r²SCAN+rVV10 relaxation of a slab in our DFT code, 5 runs (12 to 42 atoms): 42 to 138 s each on 16 vCPUs (AMD EPYC).", "r²SCAN+rVV10 single point of a slab in our DFT code, 5 runs (12 to 42 atoms): 22 to 87 s each on 16 vCPUs (AMD EPYC, Intel Xeon)."]}